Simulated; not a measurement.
{"formula": "C18H11BrN3O4Re", "space_group": "P-1", "property": "orbital make-up of the electronic states", "method": {"name": "r²SCAN+rVV10, with Löwdin's projections of the states", "program": "our DFT code", "known_error": "In our tests on 61 crystals, our DFT code and VASP agreed within 0.05 eV on a centre and 1 point on a share nine times in ten, but another choice of orbitals often changes a share by 10 to 60% of itself, and typically moves a centre by 0.1 eV, or by 0.3 for an early metal's d and 0.7 for a metal's p."}, "notes": ["Our DFT code projects the states on free atoms' orbitals, made orthogonal by Löwdin's method, and our own script averages over energy, so counts and shares are approximate.", "A shell's centre is the mean energy of the middle 80% of its filled states, over all its element's atoms, and its marks are the means around their 10% and 90% points. Its count includes its share of the bonds, so a formally empty shell has one too.", "What a shell has below the lowest energy that is counted, as in the 2s bands of N, O and F, is left out, so its count can be short.", "Energies are from the valence-band top, and states are counted down to −12 eV. A shell may have gaps between its marks, so its centre is a mean and needn't be a level. Weight in a distant band can pull a mark far out, and the centre too.", "The shares of the highest filled and the lowest empty state are means over any states that are degenerate with them. Those within 0.3 eV can differ, since a flatter band nearby can outweigh that state.", "The rest of the states lies in shells that aren't named, such as most elements' outer s, or in no orbital, as between the atoms. Most metals' empty p shells aren't projected on, so their neighbours' counts and shares take in part of that weight.", "These states are calculated without spin–orbit coupling, which would split Br 4p and Re 5d.", "The remaining notes are on the crystal's structure and ground state.", "In a crystal of molecules, the gap in r²SCAN+rVV10 was typically 35 to 45% narrower than by G₀W₀ in our tests."], "values": {"filled_shells": {"Re 5d": {"electrons_per_atom": 5.8, "centre_eV": -2.14, "lower_mark_eV": -7.2, "upper_mark_eV": -0.1}, "C 2p": {"electrons_per_atom": 2.6, "centre_eV": -5.23, "lower_mark_eV": -9.3, "upper_mark_eV": -1.5}, "O 2p": {"electrons_per_atom": 4.5, "centre_eV": -5.53, "lower_mark_eV": -8.6, "upper_mark_eV": -1.9}, "N 2p": {"electrons_per_atom": 3.5, "centre_eV": -4.65, "lower_mark_eV": -9.6, "upper_mark_eV": -1.1}, "H 1s": {"electrons_per_atom": 0.6, "centre_eV": -6.2, "lower_mark_eV": -9.9, "upper_mark_eV": -3.5}, "Br 4p": {"electrons_per_atom": 5.5, "centre_eV": -1.58, "lower_mark_eV": -2.7, "upper_mark_eV": -0.5}}, "shares_within_0.3_eV_of_the_valence_band_top_percent": {"Re 5d": 48, "O 2p": 18, "Br 4p": 16, "C 2p": 14, "N 2p": 2, "the rest": 2}, "shares_within_0.3_eV_of_the_conduction_band_bottom_percent": {"C 2p": 71, "N 2p": 20, "O 2p": 3, "Br 4p": 1, "Re 5d": 1, "the rest": 4}, "shares_of_the_highest_filled_state_percent": {"Re 5d": 47, "O 2p": 18, "Br 4p": 17, "C 2p": 13, "N 2p": 3, "the rest": 2}, "shares_of_the_lowest_empty_state_percent": {"C 2p": 69, "N 2p": 24, "O 2p": 2, "Br 4p": 1, "Re 5d": 1, "the rest": 4}}, "structure": {"cell": {"a": 7.517, "b": 8.886, "c": 13.301, "alpha": 99.8, "beta": 92.97, "gamma": 101.59}, "sites": [["Re", "2i", 0.1365, 0.3689, 0.245], ["C", "2i", 0.0076, 0.1761, 0.2721], ["C", "2i", 0.0213, 0.2401, 0.8674], ["C", "2i", 0.0524, 0.815, 0.9682], ["C", "2i", 0.0611, 0.5349, 0.7208], ["C", "2i", 0.0793, 0.8551, 0.0739], ["C", "2i", 0.1461, 0.3715, 0.9173], ["C", "2i", 0.1673, 0.406, 0.0238], ["C", "2i", 0.202, 0.7979, 0.4792], ["C", "2i", 0.223, 0.424, 0.3878], ["C", "2i", 0.2914, 0.5463, 0.0814], ["C", "2i", 0.3475, 0.8249, 0.5536], ["C", "2i", 0.3831, 0.7449, 0.351], ["C", "2i", 0.3953, 0.7046, 0.239], ["C", "2i", 0.3983, 0.6501, 0.031], ["C", "2i", 0.4621, 0.2259, 0.5807], ["C", "2i", 0.4894, 0.2148, 0.9126], ["C", "2i", 0.4916, 0.1884, 0.8065], ["C", "2i", 0.5184, 0.814, 0.523], ["O", "2i", 0.0702, 0.9441, 0.7134], ["O", "2i", 0.1802, 0.4754, 0.6977], ["O", "2i", 0.2678, 0.4529, 0.4742], ["O", "2i", 0.3842, 0.1092, 0.9563], ["N", "2i", 0.0684, 0.3127, 0.0805], ["N", "2i", 0.2176, 0.7582, 0.3794], ["N", "2i", 0.2902, 0.5703, 0.1849], ["H", "2i", 0.0016, 0.2139, 0.7844], ["H", "2i", 0.0666, 0.8078, 0.5004], ["H", "2i", 0.1296, 0.8859, 0.9201], ["H", "2i", 0.1792, 0.9592, 0.1094], ["H", "2i", 0.2269, 0.4464, 0.873], ["H", "2i", 0.3271, 0.853, 0.6339], ["H", "2i", 0.332, 0.239, 0.6084], ["H", "2i", 0.3969, 0.1442, 0.0316], ["H", "2i", 0.3954, 0.6292, 0.9484], ["H", "2i", 0.3659, 0.1644, 0.4206], ["H", "2i", 0.4099, 0.0829, 0.7601], ["Br", "2i", 0.4223, 0.2387, 0.1999]], "relaxed_in": "r²SCAN+rVV10", "starting_structure": "a measured one from the Crystallography Open Database"}, "ground_state": {"method": "r²SCAN+rVV10", "program": "our DFT code", "energy_above_hull_meV_per_atom": 231, "magnetic_order": "none"}, "run_times": {"this_property": ["Our DFT code, r²SCAN+rVV10 single point with density of states (76 atoms, 36 k-points, 280-point k-mesh for the density of states): 8.6 min on 16 vCPUs (Intel Xeon)."]}}